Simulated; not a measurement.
{"formula": "MnRh4CuAl2", "space_group": "P4/mmm", "property": "magnetocrystalline anisotropy and orbital moments", "method": {"name": "r²SCAN with spin–orbit coupling, in the projected form, by second variation, summed by tetrahedra", "program": "dft", "known_error": "On 20 ferromagnetic metals in our tests, given their measured structures and orders, it had the measured easy direction for 16 and the anisotropy constant within a factor of two for 10, but another order can reverse its sign. r²SCAN has no unique form for spins that can tilt. On 60 random magnets with small cells, in the DFT code but with smearing, older PAW data and coarser k-meshes, the spin–orbit part in its multicollinear form, which we trust less, differed from the projected form's by a median of 21%, and had the other sign for 6. In the projected form, second variation came within 10% of self-consistent runs for 56 of the 58 of those that had both."}, "notes": ["In the calculated order, spins are opposed in half of the Mn–Mn pairs at 4.21 Å and in all at 5.96 Å. The real crystal's pattern can be another.", "The anisotropy is for 0 K, and includes the dipolar energy. We haven't tested the orbital moments against measurements.", "The remaining notes are on the crystal's structure and ground state.", "r²SCAN can give a metal moments that are too large, or that the real one lacks, and can choose the wrong order."], "values": {"anisotropy_constant_MJ_per_m3": 0.16, "anisotropy_energy_meV_per_magnetic_atom": 0.11, "easy_axis": "b", "hard_axis": "a", "direction_is_clear_of_the_k_point_error": true, "orbital_moments_μB": {"spins along b": {"Mn": 0.021, "Rh": -0.003}, "spins along c": {"Mn": 0.025, "Rh": -0.003}}}, "structure": {"cell": {"a": 4.214, "c": 5.961}, "sites": [["Mn", "1a", 0, 0, 0], ["Rh", "4i", 0, 0.5, 0.252], ["Cu", "1d", 0.5, 0.5, 0.5], ["Al", "1b", 0, 0, 0.5], ["Al", "1c", 0.5, 0.5, 0]], "relaxed_in": "r²SCAN", "starting_structure": "a calculated one from the Open Quantum Materials Database"}, "ground_state": {"method": "r²SCAN", "program": "dft", "energy_above_hull_meV_per_atom": 10, "magnetic_order": "antiferromagnetic"}, "notes_on_the_results": {"notes": ["Spin–orbit coupling is added to the collinear state by second variation. In r²SCAN the spin moments within atomic spheres are Mn ±3.78; Rh ±0.15 and 0.00 μB.", "The easiest direction is b. Spins along c cost 0.108 meV per magnetic atom more, and along a, the hardest, 0.519. The barrier between the first two is K = 0.163 MJ/m³, to within about 0.049 from the k-points and how they are summed. The order has less symmetry than the crystal, and this is for the domain whose spins are reversed by the shortest step along b and kept by that along a.", "In meV per magnetic atom, the energy along c less that along b is made of +0.130 from spin–orbit coupling in second variation with smearing, +0.012 from removing the smearing and −0.034 from the dipolar fields between the atoms (without a sample's shape). Half the change in each element's spin–orbit energy is Mn +0.019, Rh +0.102, Cu +0.010, Al +0.000. That splits what two elements cause together equally between them, and would add up to the first part if second order were exact.", "Orbital moments are means over a site's atoms, projected on orthogonalised (Löwdin) atomic orbitals, in second variation, and positive where parallel to the atom's spin.", "The dipolar part is summed over the spin density of the run without spin–orbit coupling. It leaves out each atom's field on itself, taking an atom to be all the points that lie nearest to it.", "In its projected form, r²SCAN sees the spin density only along the direction that is being tested, so a tilt of the spins away from that direction has no exchange field.", "The finest k-mesh has 1,800 points. The directions' energies are summed on it by tetrahedra, which have no smearing but converge more slowly with the k-mesh. The density, the spin and orbital moments and the elements' shares have a Gaussian smearing of 0.1 eV. The PAW data and the cutoff, of 528 eV, are the defaults of the DFT code."]}, "run_times": {"this_property": ["r²SCAN single point (16 atoms, 225 k-points, spin-polarised): 13 s on 8 vCPUs (AMD EPYC).", "NumPy and SciPy, dipolar sum over the spin density: 3 s on 8 vCPUs (AMD EPYC).", "r²SCAN single point with force-theorem magnetic anisotropy, continued from the converged state (16 atoms, 225 k-points, 1,800-point k-mesh for the non-self-consistent bands, spin-polarised): 3.0 min on 8 vCPUs (AMD EPYC).", "Together these used 27 vCPU-minutes."]}}